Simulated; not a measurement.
{"formula": "Cu2MgSiS4", "space_group": "I-42m", "property": "point defect", "of": {"defect": "P on Si's site"}, "method": {"name": "HSE06 supercell at one k-point, with the atoms held where r²SCAN left them after a search in PBEsol, and corrected for its size", "program": "VASP 6.6.1, with our DFT code for the band gap and the permittivities, and pydefect 0.10.1 for the correction"}, "notes": ["Only the nearest neighbours are listed, so longer bonds may be left out.", "The remaining notes are on the crystal's structure and ground state.", "r²SCAN puts Cu's and Ag's filled d levels too high, so such a compound's gap is typically 0.6 to 1.1 eV too narrow, and can close."], "caution": "Some of these results are doubtful; see the notes after them.", "values": {"host_band_gap_eV": 2.98, "stable_charges": [1, -1, -3], "further_charges_may_be_stable": true, "transition_levels": [{"charges": "+1/-1", "above_valence_band_eV": 1.83, "below_conduction_band_eV": 1.15}, {"charges": "-1/-3", "above_valence_band_eV": 2.56, "below_conduction_band_eV": 0.41}]}, "structure": {"cell": {"a": 5.391, "c": 10.228}, "sites": [["Cu", "4d", 0, 0.5, 0.25], ["Mg", "2a", 0, 0, 0], ["Si", "2b", 0, 0, 0.5], ["S", "8i", 0.2249, 0.2249, 0.3742]], "relaxed_in": "r²SCAN", "starting_structure": "a calculated one from the Open Quantum Materials Database"}, "ground_state": {"method": "r²SCAN", "program": "our DFT code", "energy_above_hull_meV_per_atom": 3, "magnetic_order": "none"}, "notes_on_the_results": {"notes": ["Charges from +1 to −3 were calculated, in a supercell of 48 atoms whose images lie 9.9 Å apart. There, at one mean-value k-point, away from Γ, VASP relaxed 21 defect structures with PBEsol, and then, with r²SCAN, the best at each charge that the defect held. A relaxation stops, often at its first step in the second functional, once it is predicted to gain under 4 meV more in the first or 8 meV in the second, and that gain is counted. One that runs out of steps may have up to 50 meV left. The size correction (after Kumagai and Oba) uses a static permittivity of 8.2.", "VASP then ran HSE06 on five of the defect's structures and on the perfect cell, with the atoms held. Those are the states that were stable in r²SCAN or might become so, and the hybrid hasn't tested any other charge. The valence-band top is the perfect cell's highest level, moved by r²SCAN's step from its k-point to the true top, and the gap of 3.0 eV is HSE06's by our DFT code.", "As the Fermi level rises through the gap, the defect's charge goes from +1 to −1, then −3. (+1/−1) lies 1.83 eV above the valence-band top and 1.15 eV below the conduction-band bottom. It takes more than one electron at once, but there the charge 0 lies 0.05 eV higher, so near that a negative U isn't shown. (−1/−3) lies 2.56 eV above the valence-band top and 0.41 eV below the conduction-band bottom. It takes more than one electron at once (negative U), and there the charge −2 lies 0.31 eV higher.", "Counting from the valence-band top, the study from r²SCAN's energies, in the same gap, has (+1/0) at 1.76 eV; (0/−1) at 1.88 eV; (−1/−3) at 2.63 eV.", "At a charge of +1, it has 4 S at 2.10 Å, where Si had 4 S at 2.14 Å. At a charge of −1, it has 3 S at 2.16 Å, where Si had 4 S at 2.14 Å (of which 1 S is now 3.48 Å away), and lies 1.4 Å off the site. At a charge of −3, it has 2 S at 2.23 Å and 2 Mg at 2.49 to 2.60 Å, where Si had 4 S at 2.14 Å (of which 2 S are now 2.73 to 3.39 Å away), and lies 1.2 Å off the site, and one Mg atom has moved 2.0 Å towards the defect's site.", "HSE06 often makes so wide a gap too narrow, by a few tenths of an eV or, in the widest, by over 2 eV, so levels may lie further from one edge or both than is given, and one just inside the true gap may be missed."], "on_the_method": {"known_error": "Twenty donors' levels were 0.13 eV from measured ones on average, but the eight deeper than 0.1 eV were 0.3 off and the worst 1.2."}}, "run_times": {"this_property": ["Our DFT code, r²SCAN single point (8 atoms, 75 k-points): 7 s on 4 vCPUs (Intel Xeon).", "Our DFT code, HSE06 single point with band energies (8 atoms, 75 k-points, bands at 4 k-points): 22 s on 16 vCPUs (Intel Xeon).", "Our DFT code, r²SCAN single point with band energies (8 atoms, 147 k-points, bands at 4 k-points): 7 s on 4 vCPUs (Intel Xeon).", "Our DFT code, r²SCAN DFPT Γ-point phonons, permittivity and Born charges with their ground state (8 atoms, 5×5×5 k-mesh, further k-points of its own for the field's response): 21 s on 16 vCPUs (AMD EPYC).", "pydefect, finite-size charge corrections, 26 runs: 2 to 3 s each on 4 vCPUs (AMD EPYC), summing to 68 s.", "Its runs, timed or not, include those on the perfect crystal, and the semilocal search for the defect's structures."]}}